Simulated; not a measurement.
{"formula": "Ti4Co4Si7", "space_group": "I4/mmm", "property": "relaxed structure and formation energy", "method": {"name": "r²SCAN", "program": "dft", "known_error": "On alloys and other crystals with few anions or none in our tests, it missed measured formation enthalpies by 0.05 eV per atom and volumes by 1.5% on average. Its competing phases and elements may have used one too. Put on one zero, their energies agreed within 0.13 meV per atom in nine of ten, but about one magnetic run in fifty ended in another state."}, "notes": ["A learned potential took the relaxation's first steps, and DFT finished it. No distortion of lower symmetry was looked for, except any that an order of spins or orbitals brings, so the crystal may be unstable against one.", "The hull is built from a list of measured and predicted phases of these elements, in the same method. Most of those were relaxed by a learned potential and then loosely by DFT, which in a few left the potential's cell as it was.", "In our tests the cohesive energies of 22 transition metals missed by 0.4 eV per atom on average, and a compound carries its elements' errors in proportion.", "The states at the Fermi level are averaged over about 0.1 eV.", "A label such as Ti1 counts that element's sites, in the structure's order.", "The formation energy is relative to ω-Ti (lower in r²SCAN than its usual form), ferromagnetic fcc Co (lower in r²SCAN than its usual form) and diamond Si.", "Our list of phases has no other structure of this formula, so none was compared.", "r²SCAN puts the magnetic metals Cr, Fe and Co too low in energy beside many of their compounds, so one that has been made can seem unstable, most of all where that element is among its competing phases. In our tests, the formation energies of CoSb, Co₂P, Zr₂Co, HfCo₂, FeGe, FeSi and Cr₃Si lay about 0.1 to 0.2 eV per atom above measured ones, but those of Pt's alloys with Cr or Fe (CrPt₃, FePt, FePt₃ and Fe₃Pt) lay about as far below."], "structure": {"cell": {"a": 12.427, "c": 4.882}, "sites": [["Ti", "8h", 0.3642, 0.3642, 0], ["Ti", "8i", 0.1935, 0, 0], ["Co", "16k", 0.1494, 0.6494, 0.25], ["Si", "4e", 0, 0, 0.2496], ["Si", "8h", 0.2072, 0.2072, 0], ["Si", "8i", 0.4054, 0, 0], ["Si", "8j", 0.2043, 0.5, 0]], "relaxed_in": "r²SCAN", "before_relaxation": {"source": "a calculated one from the Materials Project", "space_group": "I4/mmm", "cell": {"a": 12.429, "c": 4.884}, "sites": [["Ti", "8h", 0.3643, 0.3643, 0], ["Ti", "8i", 0.1935, 0, 0], ["Co", "16k", 0.1495, 0.6495, 0.25], ["Si", "4e", 0, 0, 0.2495], ["Si", "8h", 0.2073, 0.2073, 0], ["Si", "8i", 0.4054, 0, 0], ["Si", "8j", 0.2043, 0.5, 0]]}}, "values": {"formation_energy_eV_per_atom": -0.704, "energy_above_hull_meV_per_atom": 0, "cohesive_energy_eV_per_atom": 5.39, "band_gap_eV": 0.0, "states_at_fermi_level_per_eV_per_atom": 0.42, "unenhanced_sommerfeld_coefficient_mJ_per_K2_per_mol_of_atoms": 0.99, "density_g_per_cm3": 5.5, "volume_Å3_per_atom": 12.57, "magnetic_order": "none", "dimensions_of_bonding": 3, "is_polar": false, "nearest_neighbours_Å": {"Co–Si": 2.28, "Si–Si": 2.35, "Ti–Si": 2.58}, "neighbours": {"Ti1 and Ti2": "7 Si at 2.58 to 2.76 Å, 4 Co at 2.94 to 2.96 Å and 6 Ti at 3.05 to 3.40 Å", "Co": "6 Si (2 at 2.28 and 4 at 2.32 Å), 2 Co at 2.44 Å and 4 Ti (2 at 2.94 and 2 at 2.96 Å) [distorted icosahedron]", "Si1": "2 Si at 2.44 Å and 8 Ti (4 at 2.68 and 4 at 2.70 Å)", "Si2": "4 Co at 2.28 Å and 5 Ti (2 at 2.58, 2 at 2.75 and 1 at 2.76 Å)", "Si3": "4 Co at 2.32 Å, 1 Si at 2.35 Å and 1 Ti at 2.63 Å", "Si4": "4 Co at 2.32 Å and 4 Ti (2 at 2.61 and 2 at 2.75 Å)"}, "lowest_mixture_of_other_formulas": [{"formula": "CoSi", "space_group": "P2_13", "share_of_atoms": 0.4, "formation_energy_eV_per_atom": -0.479, "structure_is_from": "the Materials Project"}, {"formula": "TiSi", "space_group": "Pnma", "share_of_atoms": 0.4, "formation_energy_eV_per_atom": -0.796, "structure_is_from": "the Materials Project"}, {"formula": "TiCoSi", "space_group": "Pnma", "share_of_atoms": 0.2, "formation_energy_eV_per_atom": -0.762, "structure_is_from": "the Materials Project"}], "energy_above_that_mixture_meV_per_atom": -42}, "notes_on_the_results": {"notes": ["The relaxed crystal is itself among the listed phases, one from the Materials Project, and the Materials Project or the COD lists a sample in its space group.", "No lower state came from starting with parallel or opposed spins."]}, "run_times": {"relaxation_and_ground_state": ["The learned potential PET-OMat, first guess at the structure, which DFT may not use (30 atoms): 8 s on 4 vCPUs (Intel Xeon).", "r²SCAN single point, 4 runs (30 atoms): from 13 s (81 k-points, light settings) to 48 s (24 k-points, spin-polarised) on 4 vCPUs (Intel Xeon), summing to 98 s.", "r²SCAN single point, 15 runs: from 11 s (30 atoms, 81 k-points, spin-polarised, light settings) to 58 s (60 atoms, 48 k-points, spin-polarised, light settings) on 16 vCPUs, summing to 7.1 min.", "r²SCAN relaxation (30 atoms, 160 k-points, 6 steps): 22 s on 16 vCPUs (AMD EPYC).", "r²SCAN single point with band energies (30 atoms, 160 k-points, bands at 82 k-points): 27 s on 16 vCPUs (AMD EPYC).", "Together these used 2.2 vCPU-hours."]}}